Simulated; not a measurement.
{"formula": "Cu3CrSe4", "space_group": "P-43m", "property": "lattice thermal conductivity", "of": {"temperature_K": 300}, "method": {"name": "the phonons' Boltzmann equation with three-phonon, four-phonon and isotope scattering but none by electrons or spins, and wave-like tunnelling between branches, on forces from r²SCAN", "program": "The DFT code, phono3py 4.13 and FourPhonon 1.3, with our own scripts for the force constants", "known_error": "In our test on six metals, against the lattice's part in published calculations that have the electrons' scattering, three came within 15% and three were about 2 to 4 times too high, and four carbides and nitrides that we checked for their high values were 4 to 9 times too high."}, "notes": ["The crystal is taken as perfectly ordered, and any mixing of its elements on one kind of site, as in a solid solution, would usually lower the conductivity, and greatly if their masses differ widely.", "The conductivity is a mean over directions, for the perfect lattice as it is at 0 K, whether or not that survives to this temperature.", "The force constants were fitted to the forces in 76 randomly displaced supercells, without the long-range forces of Born charges, which need a gap.", "The forces are those of the ferromagnetic state that was calculated, at 0 K. Heat that the spins carry is left out, and so is their scattering of phonons. That scattering would lower the lattice's part, above all where the spins are disordered.", "In r²SCAN the crystal has no gap, or one of under 0.1 eV. Heat that electrons carry, which is most of a good metal's, is left out, and so is their scattering of phonons. In our test, InAs, InSb and black phosphorus, whose calculated gaps are under 0.1 eV, came within 13% of their measured conductivities. Cu, TiC and θ-TaN came within 15% of the lattice's part in published calculations that have that scattering, but W was 4 times as high. Al was about 2 to 3.5 times as high as published even without it. TiN, HfN, TaC and NbC, which were checked for their high values, were 4 to 9 times as high as published lattice parts.", "The strongest bonds set the cubic forces' share, which says little of a loosely held atom.", "The carriers' medians are weighted by the heat that each mode carries, and that of the free path needn't be the product of the other two. These medians follow whichever modes still carry the heat, so more scattering can raise them.", "Branches are counted from the lowest at each wavevector.", "The phonons' mesh has 1,331 wavevectors, and a listed mode's share of the heat is that of all its equivalent wavevectors together. The modes nearest Γ also stand for the longer waves that the mesh misses, so their shares, and those of the lowest frequencies, depend on the mesh.", "Tunnelling between branches is in the conductivity, and is left out of the shares of the heat and of the medians.", "The heat capacity and the diffusivity too are the vibrations' alone.", "The supercells' electrons are smeared by 0.2 eV, which weakens any anomaly that comes from the Fermi surface.", "Wavevectors q are in the reciprocal axes of the conventional cell.", "The remaining notes are on the crystal's structure and ground state.", "Without a U, r²SCAN can turn an insulating sulfide or selenide with moments into a metal, as r²SCAN did GaV₄S₈ in our tests, though most such metals had no gap in HSE06 either.", "r²SCAN can give a metal moments that are too large, or that the real one lacks, and can choose the wrong order."], "caution": "Some of these results are doubtful; see the notes after them.", "structure": {"cell": {"a": 5.595}, "sites": [["Cu", "3c", 0, 0.5, 0.5], ["Cr", "1b", 0.5, 0.5, 0.5], ["Se", "4e", 0.2587, 0.2587, 0.2587]], "relaxed_in": "r²SCAN", "starting_structure": "a calculated one, made by putting other elements into a structure from the Materials Project or the Crystallography Open Database and relaxing it with the learned potential PET-OMat"}, "values": {"conductivity_W_per_m_K": 5.0, "isotopically_pure_conductivity_W_per_m_K": 5.1, "conductivity_in_100_nm_grains_W_per_m_K": 2.5, "frequency_below_which_heat_is_carried_in_100_nm_grains_cm-1": {"50%": 39, "90%": 79}, "percent_of_heat_by_the_lowest_three_branches_in_100_nm_grains": 82, "lattice_thermal_diffusivity_mm2_per_s": 2.8, "isochoric_heat_capacity_MJ_per_m3_K": 1.78, "heat_carriers": {"median_free_path_nm": 93, "median_speed_km_per_s": 1.6, "median_lifetime_ps": 58, "percent_of_heat_capacity_that_carries_half_the_heat": 0.8}, "frequency_below_which_heat_is_carried_cm-1": {"50%": 29, "90%": 62}, "percent_of_heat_by_frequency_cm-1": {"0 to 10": 8, "10 to 20": 14, "20 to 30": 29, "30 to 40": 21, "40 to 50": 12, "50 to 60": 6, "60 to 70": 3, "70 to 80": 2, "80 to 90": 0, "over 90": 5}, "percent_of_heat_by_branch": {"1": 32, "2": 29, "3": 29, "4": 2, "5": 1, "6": 1, "7 to 24": 5}, "modes_that_carry_the_most_heat": [{"branch": 3, "at": "q = (1/11, 1/11, 0)", "equivalent_wavevectors": 12, "frequency_cm-1": 25, "speed_km_per_s": 3.1, "lifetime_ps": 140, "percent_of_heat": 9.4}, {"branch": 1, "at": "q = (2/11, 1/11, 0)", "equivalent_wavevectors": 24, "frequency_cm-1": 21, "speed_km_per_s": 1.6, "lifetime_ps": 170, "percent_of_heat": 5.0}, {"branch": 2, "at": "q = (1/11, 0, 0)", "equivalent_wavevectors": 6, "frequency_cm-1": 9, "speed_km_per_s": 1.7, "lifetime_ps": 340, "percent_of_heat": 3.9}, {"branch": 1, "at": "q = (1/11, 0, 0)", "equivalent_wavevectors": 6, "frequency_cm-1": 9, "speed_km_per_s": 1.7, "lifetime_ps": 340, "percent_of_heat": 3.9}, {"branch": 3, "at": "q = (1/11, 0, 0)", "equivalent_wavevectors": 6, "frequency_cm-1": 19, "speed_km_per_s": 3.4, "lifetime_ps": 75, "percent_of_heat": 3.4}, {"branch": 3, "at": "q = (1/11, 1/11, 1/11)", "equivalent_wavevectors": 8, "frequency_cm-1": 30, "speed_km_per_s": 3.0, "lifetime_ps": 91, "percent_of_heat": 3.4}, {"branch": 1, "at": "q = (1/11, 1/11, 0)", "equivalent_wavevectors": 12, "frequency_cm-1": 13, "speed_km_per_s": 1.7, "lifetime_ps": 130, "percent_of_heat": 2.7}, {"branch": 2, "at": "q = (2/11, 1/11, 0)", "equivalent_wavevectors": 24, "frequency_cm-1": 22, "speed_km_per_s": 1.8, "lifetime_ps": 72, "percent_of_heat": 2.5}], "heat_capacity_weighted_anharmonic_linewidth_percent_of_frequency": 2.1, "cubic_forces_at_classical_thermal_displacements_percent_of_harmonic": 23, "four_phonon_percent_of_heat_carrying_phonons_scattering": 13, "tunnelling_percent_of_conductivity": 2}, "ground_state": {"method": "r²SCAN", "program": "dft", "energy_above_hull_meV_per_atom": 45, "magnetic_order": "ferromagnetic"}, "notes_on_the_results": {"notes": ["Its phonons live so long that scattering by electrons, which is left out, may well dominate. So the conductivity may be several times too high, and fall too fast with temperature.", "The conductivity would be 16% higher without four-phonon scattering, and 1% lower in the relaxation-time approximation.", "Our own correction for the longest sound waves, which phono3py's mesh samples poorly, gives 12% of the conductivity.", "The grains' walls are taken to scatter every phonon. The conductivity in grains includes 0.08 W/(m K) of tunnelling, which was calculated again with the walls' scattering added to the modes' widths.", "By the fitted force constants, the lowest optical mode at Γ is 68 cm⁻¹, with 59% of its kinetic energy on Cu and 41% on Se; and the lowest mode of the waves that double the cell, at X, is 35 cm⁻¹, moving the atoms mostly across the wavevector, with 55% of its kinetic energy on Se and 37% on Cu. Under 40 cm⁻¹ the fit can be off by tens of cm⁻¹, and can hide a weak instability. A mode can be low because its atoms are heavy, so these shares needn't show which atom is held most loosely.", "A separate calculation of its harmonic spectrum, by frozen waves, found no imaginary mode at its own wavevectors."]}, "run_times": {"this_property": ["Drawing of randomly displaced supercells: 1 s on 4 vCPUs (AMD EPYC).", "r²SCAN single point, 82 runs (spin-polarised): from 34 s (24 atoms, 40 k-points) to 2.6 min (40 atoms, 60 k-points) on 16 vCPUs (AMD EPYC), summing to 95 min.", "phono3py and FourPhonon, phonon Boltzmann transport with three-phonon scattering and randomly sampled four-phonon processes, after a fit of force constants to given forces (8 atoms, 1,331 three-phonon q-points): 48 s on 16 vCPUs (AMD EPYC).", "Together these used 26 vCPU-hours."]}}